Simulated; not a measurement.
{"formula": "CaHCl", "space_group": "P4/nmm", "property": "dielectric response", "method": {"name": "r²SCAN perturbation theory, at 0 K", "program": "dft", "known_error": "In our tests against measurements, in r²SCAN, electronic permittivities of main-group and closed-shell compounds were typically 4% too high (65 crystals), and static ones under 20 were 4% off (85, mostly measured at room temperature)."}, "notes": ["The indices and the reflectance, at normal incidence, hold well below the gap and above the vibrations, and the polarisability is by Clausius and Mossotti's relation. A single permittivity is a mean over directions, and the single index and the reflectance follow from the mean electronic permittivity. The principal indices are listed lowest first, and the birefringence is their spread.", "Tensors have x along a and y in the plane of a and b, and a Born tensor is that of the atom at its site's listed position, with a row for each direction of the field.", "The listed frequencies are harmonic, at Γ and transverse, with each degenerate set given once. Stability away from Γ wasn't calculated.", "The remaining notes are on the crystal's structure and ground state.", "The gap in r²SCAN is typically 20 to 30% too narrow, by our tests."], "structure": {"origin_choice": 2, "cell": {"a": 3.806, "c": 6.914}, "sites": [["Ca", "2c", 0.25, 0.25, 0.1914], ["H", "2a", 0.75, 0.25, 0], ["Cl", "2c", 0.25, 0.25, 0.6532]], "relaxed_in": "r²SCAN", "starting_structure": "a calculated one from the Materials Project"}, "values": {"static_permittivity": 9.77, "electronic_permittivity": 3.55, "ionic_permittivity": 6.22, "refractive_index": 1.88, "principal_refractive_indices": [1.878, 1.887, 1.887], "birefringence": 0.009, "reflectance_below_the_gap": 0.094, "electronic_polarisability_Å3_per_formula_unit": 5.49, "static_permittivity_tensor": [[9.07, 0, 0], [0, 9.07, 0], [0, 0, 11.2]], "electronic_permittivity_tensor": [[3.56, 0, 0], [0, 3.56, 0], [0, 0, 3.53]], "born_charges_e": [{"site": "Ca", "mean": 2.24, "tensor": [[2.28, 0, 0], [0, 2.28, 0], [0, 0, 2.16]]}, {"site": "H", "mean": -0.94, "tensor": [[-0.95, 0, 0], [0, -0.95, 0], [0, 0, -0.9]]}, {"site": "Cl", "mean": -1.3, "tensor": [[-1.33, 0, 0], [0, -1.33, 0], [0, 0, -1.25]]}], "infrared_active_frequencies_cm-1": [142, 169, 817, 1048], "permittivity_that_each_adds": [2.3, 2.73, 0.95, 0.25], "other_optical_frequencies_cm-1": [139, 157, 201, 249, 937, 989], "highest_polar_longitudinal_frequency_cm-1": 1155}, "ground_state": {"method": "r²SCAN", "program": "dft", "energy_above_hull_meV_per_atom": 0, "magnetic_order": "none"}, "notes_on_the_results": {"notes": ["Of the 6.22 that the ions add to the mean permittivity, 2.73 comes from the vibration at 169 cm⁻¹ (kinetic energy 54% Cl and 46% Ca), 2.30 from that at 142 cm⁻¹ (53% Cl and 47% Ca) and 0.95 from that at 817 cm⁻¹ (98% H). The polar vibrations' mean frequency, weighted by what each adds and taken over inverse squares, is 172 cm⁻¹.", "The lowest optical vibration's kinetic energy is 54% Ca and 46% Cl, and the highest one's 99% H.", "The structure's symmetry forbids piezoelectricity."]}, "run_times": {"this_property": ["r²SCAN DFPT Γ-point phonons, permittivity and Born charges with their ground state (6 atoms, 100 k-points, further k-points of its own for the field's response): 20 s on 4 vCPUs (Intel Xeon)."]}}